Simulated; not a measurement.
{"formula": "RbNbOBr2Cl2", "space_group": "C2", "property": "orbital make-up of the electronic states", "method": {"name": "r²SCAN+rVV10, with Löwdin's projections of the states", "program": "our DFT code", "known_error": "In our tests on 61 crystals, our DFT code and VASP agreed within 0.05 eV on a centre and 1 point on a share nine times in ten, but another choice of orbitals often changes a share by 10 to 60% of itself, and typically moves a centre by 0.1 eV, or by 0.3 for an early metal's d and 0.7 for a metal's p."}, "notes": ["Our DFT code projects the states on free atoms' orbitals, made orthogonal by Löwdin's method, and our own script averages over energy, so counts and shares are approximate.", "A shell's centre is the mean energy of the middle 80% of its filled states, over all its element's atoms, and its marks are the means around their 10% and 90% points. Its count includes its share of the bonds, so a formally empty shell has one too.", "What a shell has below the lowest energy that is counted, as in the 2s bands of N, O and F, is left out, so its count can be short.", "Energies are from the valence-band top, and states are counted down to −12 eV, or −17 for Rb 4p. A shell may have gaps between its marks, so its centre is a mean and needn't be a level. Weight in a distant band can pull a mark far out, and the centre too.", "The shares of the highest filled and the lowest empty state are means over any states that are degenerate with them. Those within 0.3 eV can differ, since a flatter band nearby can outweigh that state.", "The rest of the states lies in shells that aren't named, such as most elements' outer s, or in no orbital, as between the atoms. Most metals' empty p shells aren't projected on, so their neighbours' counts and shares take in part of that weight.", "These states are calculated without spin–orbit coupling, which would split Br 4p and Rb 4p.", "The remaining notes are on the crystal's structure and ground state.", "The gap of a halide in r²SCAN+rVV10 is typically 25 to 35% too narrow, by our tests."], "caution": "The crystal's structure or ground state is in some doubt; see the notes after the results.", "structure": {"cell": {"a": 12.51, "b": 4.024, "c": 7.73, "beta": 109.05}, "sites": [["Rb", "2a", 0, 0, 0], ["Nb", "2b", 0, 0.4329, 0.5], ["O", "2b", 0, 0.9969, 0.5], ["Br", "4c", 0.1583, 0.5062, 0.8062], ["Cl", "4c", 0.1351, 0.5052, 0.3449]], "relaxed_in": "r²SCAN+rVV10", "starting_structure": "a calculated one from the Open Quantum Materials Database"}, "values": {"filled_shells": {"Rb 4p": {"electrons_per_atom": 6.0, "centre_eV": -9.03, "lower_mark_eV": -9.2, "upper_mark_eV": -9.0}, "Nb 4d": {"electrons_per_atom": 2.9, "centre_eV": -3.2, "lower_mark_eV": -4.5, "upper_mark_eV": -1.8}, "O 2p": {"electrons_per_atom": 4.6, "centre_eV": -3.13, "lower_mark_eV": -4.8, "upper_mark_eV": -1.1}, "Br 4p": {"electrons_per_atom": 5.4, "centre_eV": -1.14, "lower_mark_eV": -2.9, "upper_mark_eV": -0.3}, "Cl 3p": {"electrons_per_atom": 5.4, "centre_eV": -1.82, "lower_mark_eV": -3.4, "upper_mark_eV": -0.6}}, "shares_within_0.3_eV_of_the_valence_band_top_percent": {"Br 4p": 83, "Cl 3p": 10, "O 2p": 5, "Nb 4d": 2, "the rest": 1}, "shares_within_0.3_eV_of_the_conduction_band_bottom_percent": {"Nb 4d": 71, "Cl 3p": 13, "Br 4p": 11, "the rest": 4}, "shares_of_the_highest_filled_state_percent": {"Br 4p": 92, "Cl 3p": 6, "Nb 4d": 1, "the rest": 1}, "shares_of_the_lowest_empty_state_percent": {"Nb 4d": 72, "Cl 3p": 12, "Br 4p": 6, "the rest": 10}}, "ground_state": {"method": "r²SCAN+rVV10", "program": "our DFT code", "energy_above_hull_meV_per_atom": 3, "magnetic_order": "none"}, "notes_on_the_results": {"notes": ["The highest energy at which Rb 4p holds most of the states is −8.90 eV, and the next band begins 3.25 eV above that.", "The remaining notes are on the crystal's structure and ground state.", "The crystal's strongest bonds, judged by their lengths, formed layers before its relaxation, and now form a three-dimensional network."]}, "run_times": {"this_property": ["Our DFT code, r²SCAN+rVV10 single point with density of states (7 atoms, 196 k-points, 1,800-point k-mesh for the density of states): 32 s on 16 vCPUs (AMD EPYC)."]}}